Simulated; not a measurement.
{"formula": "Ba5PdAu2O", "space_group": "Cmc2_1", "property": "band gap", "method": {"name": "HSE06, without phonons or spin–orbit coupling, but for the values that name the coupling", "program": "dft", "known_error": "In our tests HSE06 closed several narrow gaps, of up to 0.3 eV, and an optical one of 0.75 eV. A zero can also be false where the real crystal has a lower symmetry."}, "notes": ["The calculation keeps the crystal's symmetry, so it could miss a gap that needs orbitals or charges to order, or atoms to pair."], "values": {"band_gap_eV": 0.0, "band_gap_with_spin_orbit_eV": 0.0}, "structure": {"cell": {"a": 4.562, "b": 19.781, "c": 13.884}, "sites": [["Ba", "4a", 0, 0.0088, 0], ["Ba", "4a", 0, 0.1577, 0.2585], ["Ba", "4a", 0, 0.1698, 0.6227], ["Ba", "4a", 0, 0.2085, 0.933], ["Ba", "4a", 0, 0.4749, 0.2339], ["Pd", "4a", 0, 0.3144, 0.2841], ["Au", "4a", 0, 0.3697, 0.5795], ["Au", "4a", 0, 0.3862, 0.9258], ["O", "4a", 0, 0.0436, 0.6559]], "relaxed_in": "r²SCAN", "starting_structure": "a calculated one from the Alexandria database"}, "ground_state": {"method": "r²SCAN", "program": "dft", "energy_above_hull_meV_per_atom": 36, "band_gap_eV": 0.0, "band_gap_with_spin_orbit_eV": 0.0, "magnetic_order": "none"}, "notes_on_the_results": {"notes": ["When HSE06 is made self-consistent with spin–orbit coupling, there is still no gap."]}, "run_times": {"this_property": ["HSE06 single point with band energies (18 atoms, 24 k-points, bands at 9 k-points): 59 s on 32 vCPUs (Intel Xeon).", "HSE06 single point (18 atoms, 24 k-points): 36 s on 32 vCPUs (Intel Xeon).", "r²SCAN+SOC single point with band energies (18 atoms, 81 k-points, with a search for the band edges over many further k-points): 7.2 min on 16 vCPUs (Intel Xeon).", "HSE06+SOC single point with band energies (18 atoms, 24 k-points, bands at 3 k-points): 21 min on 8 vCPUs (Intel Xeon).", "Together these used 5.6 vCPU-hours."]}}